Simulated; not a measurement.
{"formula": "YSc2P3", "space_group": "Immm", "property": "optical response and colour of a metal", "method": {"name": "r²SCAN", "program": "dft", "known_error": "In our tests on 21 metals, its reflectance near 633 nm missed the measured one by 4 percentage points in the median, but by 19 to 28 in copper, TiN and AuAl₂, and in an earlier test by 38 in VN."}, "notes": ["The spectrum is that of independent particles, without local fields or spin–orbit coupling. The free electrons' damping isn't calculated, but taken as 0.1 eV. The transitions between bands are smeared by 0.1 eV, and their lifetimes, which would smooth peaks and dips, are left out.", "A reflectance is a flat surface's at normal incidence, and the colour is that of its mirror reflection in daylight. They and ε are means over polarisations. The film is free-standing and has that mean ε, and the sunlight is AM1.5G. The sphere is far smaller than the wavelength, and a value for a range is a mean over photon energy.", "The lowest plasmon is taken as the first energy at which ε₁ rises through zero with an ε₂ under 2, or under 5 if that zero is sharp. The strongest peak of energy loss can lie far higher."], "structure": {"cell": {"a": 3.847, "b": 5.467, "c": 11.537}, "sites": [["Y", "2a", 0, 0, 0], ["Sc", "4i", 0, 0, 0.3344], ["P", "2d", 0.5, 0, 0.5], ["P", "4j", 0.5, 0, 0.1751]], "relaxed_in": "r²SCAN", "starting_structure": "a calculated one from the Alexandria database"}, "values": {"unscreened_plasma_energy_of_free_electrons_eV": 2.35, "polarisation_of_plasmon_and_onset": "none, as they are those of the mean ε", "lowest_plasmon_eV": 0.58, "interband_onset_eV": null, "width_of_clear_window_above_plasmon_eV": 0.26, "reflectance_percent": {"450 nm": 38, "550 nm": 39, "633 nm": 40, "650 nm": 41}, "permittivity_at_633_nm": {"ε1": 8.4, "ε2": 13}, "interband_ε2": {"0.5 eV": 1.6, "0.75 eV": 0.44, "1 eV": 5.2, "1.25 eV": 15, "1.5 eV": 15, "2 eV": 12, "3 eV": 11, "5 eV": 8.5}, "colour_CIELAB": {"L*": 69, "a*": 1, "b*": 1, "C*": 1}, "sunlight_absorbed_by_an_opaque_piece_percent": 60, "daylight_through_a_10_nm_film_percent": 34, "width_of_hyperbolic_range_eV": 0.0, "absorption_of_a_small_sphere_in_water_um2_per_um3": {"400 to 700 nm": 13, "700 to 1350 nm": 4.0}, "mean_interband_ε2_from_800_to_2500_nm": 7.4}, "ground_state": {"method": "r²SCAN", "program": "dft", "energy_above_hull_meV_per_atom": 31, "magnetic_order": "none"}, "notes_on_the_results": {"notes": ["The free electrons' plasma energy is 2.35 eV (2.4 along a, 2.4 along b and 2.3 along c). With the transitions between bands, the lowest plasmon lies at 0.58 eV, where the mean ε₁ rises through zero and ε₂, with the free electrons' part, is 3.6. With such a loss a zero counts only if its width is under a fifth of its energy, and this one's width is 0.11 eV, which depends on the assumed damping.", "Up to 8 eV, the mean ε₂ of the transitions between bands has a local peak of 16 at 1.4 eV. It is already over 1 at 0.3 eV, the lowest energy that is looked at, so no onset is given. But it falls under 1 higher up. Counting only energies below 5 eV, it stays there longest from 0.57 eV, and that stretch ends at 0.84 eV. It stays under 1 from the plasmon up to 0.84 eV, which is a clear window of 0.26 eV.", "Between 0.5 and 5 eV, a small sphere of it in water absorbs with its most prominent peak at 0.55 eV, where its cross-section for each volume is 13 μm² per μm³ and ε is −2.2 + 4.2i. By 5 eV that cross-section has risen further, to 52. The sphere's plasmon needs ε₁ near −3.5 and a small ε₂.", "From 5.57 eV to 6.51 eV, ε₁ is negative for one polarisation and positive for another, and that is the widest of several such stretches. But to count as hyperbolic it has to be larger in size than ε₂ in both, and no such range is 0.05 eV wide. Within that stretch it comes nearest at 5.73 eV, where ε is −1.1 + 7.7i along a, 0.76 + 7.5i along b and 1.1 + 8.0i along c."]}, "run_times": {"this_property": ["r²SCAN single point with independent-particle optics (6 atoms, 480 k-points, 240-point k-mesh for the optics, 77 bands, k·p interpolation between the k-points): 26 s on 4 vCPUs (AMD EPYC)."]}}